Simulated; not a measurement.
{"formula": "PrPm5N6", "space_group": "C2/m", "property": "Bader charges", "method": {"name": "r²SCAN, with Bader's analysis of the density", "program": "our DFT code", "known_error": "In our tests on ten compounds of lanthanides with 4f in the core, our DFT code's charge on the lanthanide was 0.03 to 0.08 e higher than VASP's, and no other element's differed by more."}, "notes": ["A Bader charge is not an oxidation state: in a salt it's usually smaller, and in an alloy it also counts how the atoms share the space.", "Our own script averages the atoms' charges, and gives any maximum of the density on a bond between two like atoms of a non-metal or metalloid to those atoms.", "The remaining notes are on the crystal's structure and ground state.", "Pr and Pm are calculated as trivalent, with their 4f electrons held in the core, so those moments and levels are left out. Their PAW files are pslibrary's, regenerated with an added f projector that was set by agreement with VASP."], "caution": "The crystal's structure or ground state is in some doubt; see the notes after the results.", "structure": {"cell": {"a": 6.272, "b": 10.865, "c": 6.271, "beta": 109.45}, "sites": [["Pr", "2a", 0, 0, 0], ["Pm", "2d", 0, 0.5, 0.5], ["Pm", "4g", 0, 0.3335, 0], ["Pm", "4h", 0, 0.1673, 0.5], ["N", "4i", 0.253, 0, 0.7487], ["N", "8j", 0.2477, 0.3317, 0.7482]], "relaxed_in": "r²SCAN", "starting_structure": "a calculated one from the Alexandria database"}, "values": {"mean_charges_e": {"Pr": 1.84, "Pm": 1.85, "N": -1.85}, "mean_basin_volumes_Å3": {"Pr": 18.1, "Pm": 17.0, "N": 16.4}}, "ground_state": {"method": "r²SCAN", "program": "our DFT code", "energy_above_hull_meV_per_atom": 2, "magnetic_order_without_4f_moments": "none"}, "notes_on_the_results": {"notes": ["The remaining notes are on the crystal's structure and ground state.", "In r²SCAN, a gap as narrow as this crystal's is often half the real one, or less."]}, "run_times": {"this_property": ["Our DFT code, r²SCAN single point with Bader charges (12 atoms, 192 k-points): 30 s on 4 vCPUs (Intel Xeon)."]}}